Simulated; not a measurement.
{"material": "LaMg2Cu9", "space_group": "P6_3/mmc (194)", "method": "Plane-wave PAW DFT in our DFT code, on a perfect, fully ordered crystal, which may really be disordered, or stable only at another pressure or temperature. The main method, r²SCAN, relaxed it at 0 K within its space group, and searched its primitive cell for a lower electronic or magnetic state. Its Fermi surface is in r²SCAN, PBEsol, LAK (the meta-GGA of Lebeda, Aschebrock and Kümmel), HSE06 and r²SCAN with spin–orbit coupling, all from that structure and any moments, with no further search. Spin–orbit coupling is left out unless it's named. The interpolated bands were cut into sheets at a row of energies, for a thermal mean at 295 K, and Chambers's formula was summed over the electrons' semiclassical orbits on them, without magnetic breakdown. Except in any section on phonons, the scattering isn't calculated. Every state is assumed to have either the same mean free path λ or the same relaxation time, whose size then cancels from the weak-field Hall coefficient. In r²SCAN, PBEsol, LAK, HSE06 and r²SCAN with spin–orbit coupling the sheets are the program's coarser ones, since the run with the usual ones failed. The Hall tensors for assumed scattering in r²SCAN, PBEsol, LAK and HSE06, at 295 K, and any bands' parts of them, come instead from further runs, in which our own code summed the weak-field limit of Chambers's formula over the sheets' triangles, with no orbits. Those sheets were cut at the usual accuracy.", "definitions": "The Hall tensor R is that of E = (R B) × J, and is negative for electrons. Its mean is a third of its trace. The Hall density is 1/|eR|, from that mean, and counts the carriers only for a single round pocket. ρλ is the resistivity times an equal path, and its mean is that of the mean conductivity. The Hall mobility is the size of the mean R over the mean resistivity, so in an anisotropic metal it mixes directions. It's left out where the anisotropy is extreme, or puts it above the mobility for every choice of axes. The ballistic conductance is per area of the named plane. x lies along a, y in the plane of a and b, and z at right angles to both.", "tests": "Our tests, as shares of a Hall tensor's largest component (or of 0.5e-10 m³/C, if that is more), for assumed scattering: in the main method, finer meshes and sheets moved about 4,000 metals' tensors at 0 K by a median 0.3%, about one in 100 by over 10%, and the worst by 56%. Our own sum over the triangles stands in for the orbits where the usual sheets failed, where ρλ differs over tenfold between directions, or where the tensors at 0 and 295 K lie very far apart. In PBEsol, VASP with BoltzTraP2 repeated 131 cells of up to 8 atoms within a median 2.5% for equal paths and 5% for equal times, though a tenth were over about 20% off, and the worst 73%. The finer settings moved the mean transverse magnetoresistance at 100 T nm by a median 0.3% of itself and up to 20%, where it's over 0.001%. HSE06's k-mesh is twice as coarse as the others', and neither it nor the phonons' meshes were tested.", "lab_check": "Our Hall coefficients missed their lab check, which was fixed beforehand for equal paths. In 15 nonmagnetic compounds at room temperature, two of them silicides and none an aluminide, the main method's differed from the measured ones by a median 59%, with one sign wrong, and 5 of 14 elements' signs were wrong too. For equal times the compounds' differed by 57%, with no sign wrong. With the phonons' own scattering they differed by 39%, with no sign wrong, in the 14 that gave a value. Most of the measurements are of films or were read off figures, and three doubtful ones were left out. Other studies of three of our worst misses, which we looked for only afterwards, differ from those used by up to tenfold and lie nearer to ours, so these figures may overstate our errors up to twofold.", "doubts": ["Some of these results are doubtful; see the notes after them."], "with_the_phonons'_scattering": "Its phonons weren't calculated, so its stability is unchecked too.", "Hall_coefficient_at_295_K_for_assumed_scattering_1e-10_m3_C": {"r²SCAN": {"equal_mean_free_paths": {"field along a": 3.83, "field along c": -3.05, "mean": 1.54}, "equal_relaxation_times": {"field along a": 3.54, "field along c": -4.62, "mean": 0.819}}, "PBEsol": {"equal_mean_free_paths": {"field along a": 3.94, "field along c": -3.0, "mean": 1.63}, "equal_relaxation_times": {"field along a": 3.85, "field along c": -4.17, "mean": 1.18}}, "LAK": {"equal_mean_free_paths": {"field along a": 4.3, "field along c": -1.86, "mean": 2.25}, "equal_relaxation_times": {"field along a": 3.86, "field along c": -3.86, "mean": 1.29}}, "HSE06": {"equal_mean_free_paths": {"field along a": 4.83, "field along c": -6.54, "mean": 1.04}, "equal_relaxation_times": {"field along a": 1.5, "field along c": -6.47, "mean": -1.16}}, "r²SCAN with spin–orbit coupling": {"equal_mean_free_paths": {"field along a": 3.65, "field along c": -2.97, "mean": 1.45}, "equal_relaxation_times": {"field along a": 3.69, "field along c": -4.27, "mean": 1.04}}}, "its_mean_for_equal_paths": {"sign": "All 5 methods with a value have it positive, though they share that assumption.", "range_across_methods_1e-10_m3_C": 1.21, "as_percent_of_their_mean_size": 76.0, "equal_times_give_the_opposite_sign_in": ["HSE06"]}, "from_that_mean": {"r²SCAN": {"sign": "as of holes", "Hall_density_1e22_per_cm3": 4.05, "Hall_density_per_atom": 0.597, "Hall_mobility_for_each_nm_of_path_cm2_V_s": 0.922}, "PBEsol": {"sign": "as of holes", "Hall_density_1e22_per_cm3": 3.83, "Hall_density_per_atom": 0.564, "Hall_mobility_for_each_nm_of_path_cm2_V_s": 0.999}, "LAK": {"sign": "as of holes", "Hall_density_1e22_per_cm3": 2.78, "Hall_density_per_atom": 0.409, "Hall_mobility_for_each_nm_of_path_cm2_V_s": 1.34}, "r²SCAN with spin–orbit coupling": {"sign": "as of holes", "Hall_density_1e22_per_cm3": 4.31, "Hall_density_per_atom": 0.635, "Hall_mobility_for_each_nm_of_path_cm2_V_s": 0.849}}, "by_band_in_r²SCAN_for_equal_paths": {"about": "The bands near the Fermi level, upwards in energy, but for those with next to no part. Two that a screw axis sticks together on a face of the zone count as one.", "bands": [{"percent_of_the_conductivity": 56.3, "part_of_the_mean_Hall_coefficient_1e-10_m3_C": 11.9}, {"percent_of_the_conductivity": 43.6, "part_of_the_mean_Hall_coefficient_1e-10_m3_C": -10.3}, {"percent_of_the_conductivity": 0.1, "part_of_the_mean_Hall_coefficient_1e-10_m3_C": -0.062}]}, "magnetoresistance": {"about": "The rise of the resistivity in a field, in % and to no finer than 0.001, for equal paths. It depends only on the field times the path. A mean is over fields and currents along x, y and z. These values have no lab check.", "transverse_mean": {"r²SCAN": {"100 T nm": 9.2, "1000 T nm": 160.0}, "PBEsol": {"100 T nm": 9.2, "1000 T nm": 160.0}, "LAK": {"100 T nm": 8.4, "1000 T nm": 150.0}, "HSE06": {"100 T nm": 11.0, "1000 T nm": 210.0}, "r²SCAN with spin–orbit coupling": {"100 T nm": 9.8, "1000 T nm": 170.0}}, "longitudinal_mean": {"r²SCAN": {"100 T nm": 3.1, "1000 T nm": 37.0}, "PBEsol": {"100 T nm": 3.1, "1000 T nm": 37.0}, "LAK": {"100 T nm": 2.9, "1000 T nm": 35.0}, "HSE06": {"100 T nm": 3.7, "1000 T nm": 39.0}, "r²SCAN with spin–orbit coupling": {"100 T nm": 2.9, "1000 T nm": 32.0}}, "in_r²SCAN_at_100_T_nm": {"field along x": {"current along x": 3.8, "current along y": 7.4, "current along z": 8.0}, "field along y": {"current along x": 7.4, "current along y": 4.0, "current along z": 8.1}, "field along z": {"current along x": 12.0, "current along y": 12.0, "current along z": 1.4}}}, "Fermi_surface": {"r²SCAN": {"rho_lambda_1e-16_ohm_m2": {"along a": 21.9, "along c": 11.3, "mean": 16.7}, "mean_speed_1e5_m_s": 4.79, "ballistic_conductance_1e15_S_m2": {"(0001)": 0.54, "(10-10)": 0.363, "(11-20)": 0.369, "(10-11)": 0.388}}, "PBEsol": {"rho_lambda_1e-16_ohm_m2": {"along a": 21.4, "along c": 11.0, "mean": 16.3}, "mean_speed_1e5_m_s": 4.65, "ballistic_conductance_1e15_S_m2": {"(0001)": 0.552, "(10-10)": 0.37, "(11-20)": 0.377, "(10-11)": 0.396}}, "LAK": {"rho_lambda_1e-16_ohm_m2": {"along a": 22.1, "along c": 11.3, "mean": 16.8}, "mean_speed_1e5_m_s": 4.77, "ballistic_conductance_1e15_S_m2": {"(0001)": 0.54, "(10-10)": 0.359, "(11-20)": 0.367, "(10-11)": 0.385}}, "HSE06": {"rho_lambda_1e-16_ohm_m2": {"along a": 21.4, "along c": 16.0, "mean": 19.3}, "mean_speed_1e5_m_s": 5.69, "ballistic_conductance_1e15_S_m2": {"(0001)": 0.409, "(10-10)": 0.351, "(11-20)": 0.357, "(10-11)": 0.364}}, "r²SCAN with spin–orbit coupling": {"rho_lambda_1e-16_ohm_m2": {"along a": 22.0, "along c": 11.7, "mean": 17.0}, "mean_speed_1e5_m_s": 4.7, "ballistic_conductance_1e15_S_m2": {"(0001)": 0.524, "(10-10)": 0.359, "(11-20)": 0.365, "(10-11)": 0.382}}}, "at_0_K": {"Hall_coefficient_1e-10_m3_C": {"r²SCAN": {"equal_mean_free_paths": {"field along a": 3.25, "field along c": -6.03, "mean": 0.156}, "equal_relaxation_times": {"field along a": 3.69, "field along c": -5.61, "mean": 0.59}}}, "largest_change_of_a_component_with_finer_meshes_and_sheets_in_r²SCAN": {"equal_mean_free_paths": {"1e-10_m3_C": 0.012, "percent_of_the_largest_component": 0.2}, "equal_relaxation_times": {"1e-10_m3_C": 0.018, "percent_of_the_largest_component": 0.3}}}, "copper_calculated_likewise": {"Hall_coefficient_at_295_K_1e-10_m3_C": {"with_the_phonons'_scattering": {"r²SCAN": -0.399, "PBEsol": -0.389, "RPBE": -0.477}, "equal_mean_free_paths": {"r²SCAN": -0.357, "PBEsol": -0.358, "LAK": -0.35, "HSE06": -0.375}, "equal_relaxation_times": {"r²SCAN": -0.452, "PBEsol": -0.453, "LAK": -0.444, "HSE06": -0.472}}, "transverse_magnetoresistance_at_100_T_nm_percent": {"r²SCAN": 0.027, "PBEsol": 0.027, "LAK": 0.027, "HSE06": 0.028}}, "structure_in_r²SCAN": {"conventional_cell": {"lengths_A": [5.0348, 5.0348, 16.0954], "angles_deg": [90.0, 90.0, 120.0]}, "primitive_vectors_A": [[5.0348, 0.0, 0.0], [-2.5174, 4.3603, 0.0], [0.0, 0.0, 16.0954]], "fractional_sites": [["La", 0.3333, 0.6667, 0.25], ["La", 0.6667, 0.3333, 0.75], ["Mg", 0.3333, 0.6667, 0.0298], ["Mg", 0.6667, 0.3333, 0.5298], ["Mg", 0.6667, 0.3333, 0.9702], ["Mg", 0.3333, 0.6667, 0.4702], ["Cu", 0.0, 0.0, 0.0], ["Cu", 0.0, 0.0, 0.5], ["Cu", 0.0, 0.0, 0.25], ["Cu", 0.0, 0.0, 0.75], ["Cu", 0.3333, 0.6667, 0.75], ["Cu", 0.6667, 0.3333, 0.25], ["Cu", 0.1678, 0.3355, 0.622], ["Cu", 0.6645, 0.8322, 0.622], ["Cu", 0.1678, 0.8322, 0.622], ["Cu", 0.8322, 0.6645, 0.122], ["Cu", 0.3355, 0.1678, 0.122], ["Cu", 0.8322, 0.1678, 0.122], ["Cu", 0.3355, 0.1678, 0.378], ["Cu", 0.8322, 0.6645, 0.378], ["Cu", 0.8322, 0.1678, 0.378], ["Cu", 0.6645, 0.8322, 0.878], ["Cu", 0.1678, 0.3355, 0.878], ["Cu", 0.1678, 0.8322, 0.878]]}, "notes_on_the_results": {"doubts": ["In HSE06 the program warned of a possible lower state, with a gap or unpaired spins, though true metals can get that warning too. None was searched for.", "In r²SCAN its bands' parts of the mean Hall coefficient for equal paths nearly cancel, so unequal scattering could change even its sign.", "In r²SCAN with spin–orbit coupling the run for a better Hall tensor at 295 K gave no value, so it's that of the program's orbits, and may be 10% off or much more."]}, "run_times": ["r²SCAN relaxation of the crystal, with a search for lower electronic states, in our DFT code (24 atoms): 239 s on 32 vCPUs (Intel Xeon).", "r²SCAN Fermi sheets at 295 K, with their orbits in a magnetic field, in our DFT code, in which at least one calculation stopped for want of memory: 184 s on 16 vCPUs (AMD EPYC).", "r²SCAN Fermi sheets at 295 K, with their orbits in a magnetic field, in our DFT code (24 atoms): 344 s on 16 vCPUs (AMD EPYC).", "r²SCAN Fermi sheets at 0 K, with their orbits in a magnetic field, in our DFT code, 2 runs (24 atoms): 167 to 267 s each on 16 vCPUs (AMD EPYC, Intel Xeon).", "PBEsol Fermi sheets at 295 K, with their orbits in a magnetic field, in our DFT code, in which at least one calculation stopped for want of memory: 282 s on 16 vCPUs (Intel Xeon).", "PBEsol Fermi sheets at 295 K, with their orbits in a magnetic field, in our DFT code (24 atoms): 173 s on 16 vCPUs (AMD EPYC).", "LAK Fermi sheets at 295 K, with their orbits in a magnetic field, in our DFT code, in which at least one calculation stopped for want of memory: 199 s on 16 vCPUs (AMD EPYC).", "LAK Fermi sheets at 295 K, with their orbits in a magnetic field, in our DFT code (24 atoms): 578 s on 16 vCPUs (Intel Xeon).", "HSE06 Fermi sheets at 295 K, with their orbits in a magnetic field, in our DFT code, in which at least one calculation stopped for want of memory: 368 s on 16 vCPUs (Intel Xeon).", "HSE06 Fermi sheets at 295 K, with their orbits in a magnetic field, in our DFT code (24 atoms): 639 s on 16 vCPUs (Intel Xeon).", "r²SCAN with spin–orbit coupling Fermi sheets at 295 K, with their orbits in a magnetic field, in our DFT code, in which at least one calculation stopped for want of memory, 2 runs: 395 to 1,256 s each on 16 vCPUs (AMD EPYC).", "r²SCAN with spin–orbit coupling Fermi sheets at 295 K, with their orbits in a magnetic field, in our DFT code (24 atoms): 433 s on 32 vCPUs (Intel Xeon).", "r²SCAN Fermi sheets at 295 K, for the sum over their triangles, in our DFT code, in which at least one calculation stopped for want of memory: 253 s on 16 vCPUs (Intel Xeon).", "r²SCAN Fermi sheets at 295 K, for the sum over their triangles, in our DFT code (24 atoms): 1,313 s on 32 vCPUs (AMD EPYC).", "PBEsol Fermi sheets at 295 K, for the sum over their triangles, in our DFT code, in which at least one calculation stopped for want of memory: 125 s on 16 vCPUs (AMD EPYC).", "PBEsol Fermi sheets at 295 K, for the sum over their triangles, in our DFT code (24 atoms): 2,170 s on 32 vCPUs (Intel Xeon).", "LAK Fermi sheets at 295 K, for the sum over their triangles, in our DFT code, in which at least one calculation stopped for want of memory: 194 s on 16 vCPUs (Intel Xeon).", "LAK Fermi sheets at 295 K, for the sum over their triangles, in our DFT code (24 atoms): 1,269 s on 32 vCPUs (AMD EPYC).", "HSE06 Fermi sheets at 295 K, for the sum over their triangles, in our DFT code, in which at least one calculation stopped for want of memory: 240 s on 16 vCPUs (AMD EPYC).", "HSE06 Fermi sheets at 295 K, for the sum over their triangles, in our DFT code (24 atoms): 5,831 s on 32 vCPUs (Intel Xeon).", "r²SCAN with spin–orbit coupling Fermi sheets at 295 K, for the sum over their triangles, in our DFT code, in which at least one calculation stopped for want of memory: 1,226 s on 16 vCPUs (Intel Xeon).", "r²SCAN with spin–orbit coupling Fermi sheets at 295 K, for the sum over their triangles, in our DFT code, in which at least one calculation stopped for want of memory, 2 runs: 282 to 300 s each on 32 vCPUs (AMD EPYC)."]}